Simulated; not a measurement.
{"formula": "MnAuAl2", "space_group": "P4/mmm", "property": "plasma frequency and Fermi velocity", "method": {"name": "r²SCAN", "program": "The DFT code and BoltzTraP2 26.3.1", "known_error": "In our tests on 28 metals, its plasma frequencies missed the measured ones by 13% in the median and were mostly too high, most of all in the magnets Fe and FeSn, at 1.7 and 2.6 times the measured."}, "notes": ["BoltzTraP2 interpolated the bands from 429 irreducible k-points. The sums over the Fermi surface are at 300 K, without spin–orbit coupling. The plasma frequency is Drude's, unscreened. All electrons are taken to have one mean free path λ, which isn't calculated. Correlations that make electrons heavier are left out.", "These are the figures of the magnetic order that is given, and can change much with that order.", "The remaining notes are on the crystal's structure and ground state.", "r²SCAN can give a metal moments that are too large, or that the real one lacks, and can choose the wrong order."], "caution": "The crystal's structure or ground state is in some doubt; see the notes after the results.", "values": {"plasma_frequency_eV": 4.71, "rms_fermi_velocity_1e5_m_per_s": 6.38, "resistivity_times_mean_free_path_1e-16_ohm_m2": 14.9, "lowest_plasma_frequency_eV": 4.45, "highest_plasma_frequency_eV": 5.19, "resistivity_times_mean_free_path_along_best_axis_1e-16_ohm_m2": 13.0, "resistivity_times_mean_free_path_along_worst_axis_1e-16_ohm_m2": 16.1}, "structure": {"cell": {"a": 2.869, "c": 7.25}, "sites": [["Mn", "1a", 0, 0, 0], ["Au", "1b", 0, 0, 0.5], ["Al", "2h", 0.5, 0.5, 0.2344]], "relaxed_in": "r²SCAN", "starting_structure": "a calculated one from the Alexandria database"}, "ground_state": {"method": "r²SCAN", "program": "dft", "energy_above_hull_meV_per_atom": 118, "magnetic_order": "antiferromagnetic"}, "notes_on_the_results": {"notes": ["The plasma frequency is 4.45 eV in the ab plane and 5.19 along c, with a root mean square of 4.71. On their own k-mesh, these sums have 0.31 states per eV and atom at the Fermi level.", "The resistivity times λ is 16.1 × 10⁻¹⁶ Ω m² in the ab plane and 13.0 along c, with a harmonic mean of 14.9.", "The remaining notes are on the crystal's structure and ground state.", "The crystal's relaxation moved far from the starting structure."]}, "run_times": {"this_property": ["r²SCAN single point with band energies, 5 runs (8 atoms, 1,734 k-points, spin-polarised): from 19 s (bands at 180 k-points) to 66 s (bands at 320 k-points) on 16 vCPUs (Intel Xeon), summing to 3.0 min.", "BoltzTraP2, band interpolation and Boltzmann transport, 3 runs (8 atoms): from 9 s (8 bands, 77 irreducible k-points) to 13 s (10 bands, 429 irreducible k-points) on 4 vCPUs (AMD EPYC), summing to 32 s.", "Together these used 50 vCPU-minutes."]}}